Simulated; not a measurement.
{"formula": "FrBe2(BO3)F2", "space_group": "R32", "property": "electric field gradients and quadrupole couplings", "method": {"name": "r²SCAN", "program": "dft", "known_error": "In our tests on 74 crystals, 83 quadrupole couplings of various elements lay typically 10% from the measured ones, and within 25% four times in five, though small ones can be far off."}, "notes": ["The gradients are for atoms at rest. Vzz is the tensor's principal value of largest size. A coupling is the size of eQVzz/h, for the isotope's tabulated quadrupole moment Q (Stone, IAEA, INDC(NDS)-0833, 2021).", "We haven't compared a gradient at Fr with measurement, so the known error doesn't cover it.", "The values leave out spin–orbit coupling.", "The remaining notes are on the crystal's structure and ground state.", "Nearly all the compounds of Fr from which the hull is built are copies of like elements' compounds, so a missing competing phase is likelier than usual.", "The gap in r²SCAN is typically 20 to 30% too narrow, by our tests."], "structure": {"cell": {"a": 4.464, "c": 22.026}, "sites": [["Fr", "3a", 0, 0, 0], ["Be", "6c", 0, 0, 0.1915], ["B", "3b", 0, 0, 0.5], ["O", "9e", 0.6923, 0, 0.5], ["F", "6c", 0, 0, 0.2612]], "relaxed_in": "r²SCAN", "starting_structure": "a guess, made by putting other elements into another crystal's structure, with its cell estimated from like compounds, by learned potentials and a fit to DFT's volumes"}, "values": {"sites": {"Fr": {"Vzz_1e21_V_per_m2": -0.91, "asymmetry": 0.0}, "Be": {"Vzz_1e21_V_per_m2": -0.117, "asymmetry": 0.0, "isotope": "9Be", "quadrupole_coupling_size_MHz": 0.15, "highest_NQR_line_MHz": 0.075}, "B": {"Vzz_1e21_V_per_m2": 2.6, "asymmetry": 0.0, "Vzz_axis": "along c", "isotope": "11B", "quadrupole_coupling_size_MHz": 2.55, "highest_NQR_line_MHz": 1.27}, "O": {"Vzz_1e21_V_per_m2": 6.1, "asymmetry": 0.57, "isotope": "17O", "quadrupole_coupling_size_MHz": 3.78, "highest_NQR_line_MHz": 1.07}, "F": {"Vzz_1e21_V_per_m2": 5.56, "asymmetry": 0.0}}}, "ground_state": {"method": "r²SCAN", "program": "dft", "energy_above_hull_meV_per_atom": 0, "magnetic_order": "none"}, "notes_on_the_results": {"notes": ["By Löwdin's projections, B's p orbital along the axis of Vzz holds 0.51 electrons, and the two across it 0.62 each on average. These counts move charge from anions to cations, so they compare only between sites with like neighbours, and to about 0.03 electron. In our tests an imbalance of under 0.2 electron followed the gradient poorly."]}, "run_times": {"this_property": ["r²SCAN single point with electric field gradients (9 atoms, 338 k-points): 21 s on 4 vCPUs (Intel Xeon).", "r²SCAN single point (9 atoms, 338 k-points): 26 s on 4 vCPUs (Intel Xeon).", "Together these used 3.1 vCPU-minutes."]}}